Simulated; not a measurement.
{"material": "Fm-3m TiC(100) on Pnma PtSi(100)", "family": "joints between two conductors", "design": {"substrate": "PtSi", "film": "TiC", "fit": 1}, "method": "One abrupt interface between two stoichiometric slabs in vacuum, at 0 K, with the film strained to the substrate. Indices are on the axes of each space group's standard setting. Each crystal was relaxed beforehand in r²SCAN+rVV10 in VASP. The learned potential PET-MAD ranked its faces and endings, and with D3 chose the arrangement, and but for magnetic metals and some other magnets set the film's thinning and inner displacements and each slab's far face, which DFT holds as they are. r²SCAN+rVV10 in our DFT code (PAW, 480 eV, dipole correction) relaxed up to 6 Å on each side of the interface, and the same atoms of each slab alone, for up to three pairs of endings. The values are those of the pair with the highest work of separation less the cost of its two cuts, which is the potential's less what the bare slabs gain in DFT.", "check_against_measurements": {"summary": "The works were compared with published values for 30 pairs. The 6 pairs of solid elements, whose values rest on estimated surface energies, were 0.27 J/m² off (root mean square), but the 24 of a metal on a carbide, nitride or boride, mostly measured as liquid drops and then raised by 28% (the median by which the solid metals' calculated surface energies exceed their liquids' measured surface tensions), were 1.3 J/m² too high on average, and their differences hardly beat predicting none (1.15 against 1.26 J/m²). The work functions of 41 faces, nearly all of elements, were 0.31 eV off, and 0.11 eV too low on average. Works between other compounds, and the distance, are unchecked. About a fifth of the library was added after this comparison: most of its magnets, ordered alloys and semimetals, every crystal of over 24 atoms, and those with Pr, Nd or a noble gas.", "properties": {"work of separation": {"bar": "missed, with an error in a change of 1.18 J/m², against a bar of 0.45 and 1.44 for predicting no change", "least_change_taken_as_resolved": "1.45 J/m²"}, "contact potential": {"bar": "missed, with an error in a change of 0.41 eV, against a bar of 0.30 and 0.82 for predicting no change", "least_change_taken_as_resolved": "0.45 eV"}}}, "warnings": ["Nothing tests how far the two crystals would react in time, or whether this interface could be grown. Other faces, endings or oxygen contents can give very different values."], "caution": "Some of these results are doubtful; see the notes after them.", "substrate": {"formula": "PtSi", "space_group": "Pnma", "lattice_lengths_A": [5.611, 3.606, 5.932], "face": "(100)", "cells_in_the_ending": 1, "outer_planes_before_relaxing": "Si, Pt₂ at 1.0 Å, Si at 2.0 Å, Si at 2.8 Å", "on_the_relaxed_bare_face": "each element's outermost atom lies at a depth of 0.0 Å for Si and 0.8 Å for Pt", "bare_work_function_eV": 5.13}, "film": {"formula": "TiC", "space_group": "Fm-3m", "lattice_lengths_A": [4.326, 4.326, 4.326], "face": "(100)", "cells_in_the_ending": 1, "outer_planes_before_relaxing": "TiC, TiC at 2.2 Å", "on_the_relaxed_bare_face": "each element's outermost atom lies at a depth of 0.0 Å for C and 0.1 Å for Ti", "note": "The lattice lengths are the unstrained crystal's, and the bare levels the strained film's.", "bare_work_function_eV": 4.56}, "fit": "7 cells of TiC(100) on 3 of PtSi(100), with [01-3] along [011], in 64.2 Å² and 144 atoms; the film is strained by +1.5% and −3.5% in the plane and +0.7% along its normal", "values": {"work_of_separation_J_per_m2": 2.55, "shortest_distance_across_A": 1.84, "contact_potential_eV": -0.57}, "standard_errors": {}, "definitions": {"work_of_separation_J_per_m2": "The energy to part the interface into two relaxed slabs, with the film still strained.", "shortest_distance_across_A": "The shortest distance between an atom of the substrate and one of the film.", "contact_potential_eV": "The film's work function less the substrate's, on the bare faces that join."}, "search": ["the learned potential PET-MAD, with D3's dispersion, relaxed 32 placings, and has a work of separation of 2.86 J/m² for this one", "PtSi ends, before relaxing and in one cell of its face, in Si, Pt₂ at 1.0 Å, Si at 2.0 Å, Si at 2.8 Å", "TiC ends, before relaxing and in one cell of its face, in TiC, TiC at 2.2 Å"], "other_endings": [], "bonding": "shortest distance across 1.84 Å (C–Si, the film's atom first); contacts within 1.17 times their covalent radii and 0.7 Å of both atoms' shortest: C–Si 4.7 per nm² at 1.84–1.87 Å, C–Pt 4.7 per nm² at 2.20–2.35 Å, Ti–Pt 10.9 per nm² at 2.69–3.14 Å", "structure": {"cell_A": [[3.606, 5.932, 0.0], [-7.212, 5.932, 0.0], [0.0, 0.0, 40.32]], "symbols": "Si Pt Pt Si Si Pt Pt Si Si Pt Pt Si Si Pt Pt Si Si Pt Pt Si Si Pt Pt Si Si Pt Pt Si Si Pt Pt Si Si Pt Pt Si Si Pt Pt Si Si Pt Pt Si Si Pt Pt Si Si Pt Pt Si Si Pt Pt Si Si Pt Pt Si Ti C Ti C Ti C Ti C Ti C Ti C Ti C Ti C Ti C Ti C Ti C Ti C Ti C Ti C Ti C Ti C Ti C Ti C Ti C Ti C Ti C Ti C Ti C Ti C Ti C Ti C Ti C Ti C Ti C Ti C Ti C Ti C Ti C Ti C Ti C Ti C Ti C Ti C Ti C Ti C Ti C Ti C", "substrate_atoms": 60, "positions_from_the_learned_potential_A": [[-2.71, 6.44, 7.28], [-0.91, 7.74, 8.1], [-2.71, 10.14, 8.21], [-4.51, 5.47, 9.05], [-2.71, 8.4, 9.88], [-0.91, 7.04, 10.94], [-2.71, 10.69, 11.02], [-0.91, 9.34, 11.9], [-2.7, 6.42, 12.77], [-0.9, 7.75, 13.73], [-2.7, 10.04, 13.79], [-4.51, 5.44, 14.76], [-2.72, 8.42, 15.64], [-0.86, 7.13, 16.51], [-2.79, 10.66, 16.68], [-0.92, 9.35, 17.6], [-3.27, 5.57, 18.66], [-1.89, 6.85, 20.02], [-3.85, 10.02, 20.01], [-5.33, 5.14, 20.38], [-6.32, 6.44, 7.28], [-4.52, 7.74, 8.1], [0.89, 4.21, 8.21], [2.7, 5.47, 9.05], [0.9, 2.47, 9.88], [-4.51, 7.04, 10.94], [0.89, 4.75, 11.02], [-4.51, 9.34, 11.9], [-6.31, 6.42, 12.77], [-4.51, 7.75, 13.73], [0.9, 4.11, 13.79], [2.7, 5.44, 14.76], [0.94, 2.53, 15.61], [-4.52, 7.09, 16.48], [0.92, 4.83, 16.54], [-4.55, 9.3, 17.73], [-6.9, 6.19, 18.57], [-4.86, 7.24, 19.26], [0.64, 4.05, 19.21], [1.78, 5.85, 20.35], [0.89, 6.44, 7.28], [-0.91, 1.81, 8.1], [-2.71, 4.21, 8.21], [-0.91, 5.47, 9.05], [-2.71, 2.47, 9.88], [-0.91, 1.11, 10.94], [-2.71, 4.75, 11.02], [-0.91, 3.41, 11.9], [0.9, 6.42, 12.77], [-0.9, 1.82, 13.73], [-2.7, 4.11, 13.79], [-0.9, 5.44, 14.76], [-2.7, 2.48, 15.58], [-0.84, 1.17, 16.48], [-2.74, 4.79, 16.52], [-0.91, 3.47, 17.39], [0.07, 6.54, 18.63], [-1.45, 1.9, 19.17], [-3.8, 3.39, 19.93], [-1.39, 4.34, 20.3], [0.47, 1.81, 32.93], [-3.65, 11.56, 33.04], [-3.65, 11.56, 30.83], [0.47, 1.81, 30.85], [0.47, 1.82, 28.68], [-3.65, 11.56, 28.69], [-3.65, 11.56, 26.52], [0.47, 1.82, 26.51], [0.48, 1.83, 24.38], [-3.65, 11.55, 24.37], [-3.62, 11.59, 22.36], [0.47, 1.79, 22.2], [-1.07, 4.36, 32.93], [-1.59, 2.24, 33.04], [-1.59, 2.24, 30.83], [-1.07, 4.36, 30.85], [-1.07, 4.36, 28.68], [-1.59, 2.24, 28.69], [-1.58, 2.24, 26.51], [-1.07, 4.35, 26.51], [-1.07, 4.34, 24.36], [-1.59, 2.23, 24.32], [-1.58, 2.21, 22.2], [-1.1, 4.34, 22.14], [1.5, 6.05, 32.93], [0.99, 3.93, 33.04], [0.99, 3.93, 30.83], [1.5, 6.05, 30.85], [1.5, 6.05, 28.68], [0.99, 3.93, 28.69], [0.99, 3.93, 26.52], [1.5, 6.05, 26.51], [1.5, 6.04, 24.37], [0.98, 3.93, 24.3], [0.97, 3.85, 22.18], [1.5, 6.02, 22.14], [-2.62, 6.9, 32.93], [-3.13, 4.78, 33.04], [-3.13, 4.78, 30.83], [-2.62, 6.9, 30.85], [-2.62, 6.9, 28.68], [-3.13, 4.78, 28.69], [-3.14, 4.78, 26.52], [-2.61, 6.9, 26.5], [-2.61, 6.92, 24.37], [-3.13, 4.78, 24.33], [-3.14, 4.81, 22.3], [-2.6, 6.92, 22.1], [-0.04, 8.59, 32.93], [-0.56, 6.47, 33.04], [-0.56, 6.48, 30.83], [-0.04, 8.59, 30.85], [-0.04, 8.59, 28.68], [-0.56, 6.47, 28.69], [-0.55, 6.47, 26.52], [-0.04, 8.59, 26.5], [-0.04, 8.6, 24.36], [-0.56, 6.47, 24.33], [-0.54, 6.48, 22.31], [-0.04, 8.6, 22.1], [-4.16, 9.44, 32.93], [-4.68, 7.32, 33.04], [-4.68, 7.32, 30.83], [-4.16, 9.44, 30.85], [-4.16, 9.44, 28.68], [-4.68, 7.32, 28.69], [-4.68, 7.33, 26.52], [-4.16, 9.44, 26.5], [-4.17, 9.43, 24.35], [-4.67, 7.32, 24.31], [-4.69, 7.34, 22.17], [-4.16, 9.43, 22.14], [-5.19, 5.2, 32.93], [-2.1, 9.02, 33.04], [-2.1, 9.02, 30.83], [-5.19, 5.2, 30.85], [-5.19, 5.2, 28.68], [-2.1, 9.02, 28.69], [-2.1, 9.02, 26.52], [-5.19, 5.2, 26.52], [-5.18, 5.22, 24.38], [-2.1, 9.01, 24.31], [-2.11, 8.99, 22.22], [-5.19, 5.23, 22.21]], "relaxed_positions_A": [[-2.71, 6.44, 7.28], [-0.91, 7.74, 8.1], [-2.71, 10.14, 8.21], [-4.51, 5.47, 9.05], [-2.71, 8.4, 9.88], [-0.91, 7.04, 10.94], [-2.71, 10.69, 11.02], [-0.91, 9.34, 11.9], [-2.7, 6.42, 12.77], [-0.9, 7.75, 13.73], [-2.7, 10.04, 13.79], [-4.51, 5.44, 14.76], [-2.7, 8.43, 15.7], [-0.78, 7.15, 16.51], [-2.8, 10.69, 16.68], [-0.88, 9.4, 17.58], [-3.23, 5.59, 18.68], [-1.93, 6.85, 20.13], [-3.82, 10.09, 20.08], [-5.27, 5.19, 20.44], [-6.32, 6.44, 7.28], [-4.52, 7.74, 8.1], [0.89, 4.21, 8.21], [2.7, 5.47, 9.05], [0.9, 2.47, 9.88], [-4.51, 7.04, 10.94], [0.89, 4.75, 11.02], [-4.51, 9.34, 11.9], [-6.31, 6.42, 12.77], [-4.51, 7.75, 13.73], [0.9, 4.11, 13.79], [2.7, 5.44, 14.76], [0.97, 2.53, 15.63], [-4.51, 7.09, 16.46], [1.02, 4.79, 16.5], [-4.54, 9.33, 17.81], [-6.83, 6.25, 18.58], [-4.79, 7.26, 19.25], [0.63, 4.37, 19.18], [1.87, 5.97, 20.41], [0.89, 6.44, 7.28], [-0.91, 1.81, 8.1], [-2.71, 4.21, 8.21], [-0.91, 5.47, 9.05], [-2.71, 2.47, 9.88], [-0.91, 1.11, 10.94], [-2.71, 4.75, 11.02], [-0.91, 3.41, 11.9], [0.9, 6.42, 12.77], [-0.9, 1.82, 13.73], [-2.7, 4.11, 13.79], [-0.9, 5.44, 14.76], [-2.66, 2.52, 15.62], [-0.82, 1.2, 16.48], [-2.7, 4.84, 16.53], [-0.87, 3.55, 17.39], [0.03, 6.84, 18.76], [-1.35, 2.0, 19.19], [-3.75, 3.41, 19.94], [-1.34, 4.38, 20.38], [0.55, 1.89, 33.02], [-3.57, 11.64, 33.13], [-3.57, 11.64, 30.92], [0.55, 1.89, 30.94], [0.55, 1.9, 28.77], [-3.57, 11.64, 28.78], [-3.57, 11.64, 26.62], [0.55, 1.9, 26.6], [0.56, 1.91, 24.47], [-3.57, 11.63, 24.44], [-3.55, 11.66, 22.43], [0.55, 1.88, 22.26], [-1.0, 4.44, 33.02], [-1.51, 2.32, 33.13], [-1.51, 2.32, 30.92], [-1.0, 4.44, 30.94], [-1.0, 4.44, 28.77], [-1.51, 2.32, 28.78], [-1.51, 2.32, 26.61], [-1.0, 4.44, 26.59], [-0.99, 4.42, 24.45], [-1.51, 2.31, 24.41], [-1.5, 2.29, 22.31], [-1.02, 4.4, 22.22], [1.58, 6.13, 33.02], [1.07, 4.01, 33.13], [1.06, 4.01, 30.92], [1.58, 6.13, 30.94], [1.58, 6.13, 28.77], [1.07, 4.01, 28.78], [1.07, 4.01, 26.61], [1.58, 6.13, 26.6], [1.58, 6.12, 24.47], [1.06, 4.01, 24.4], [1.05, 3.95, 22.26], [1.58, 6.13, 22.22], [-2.54, 6.98, 33.02], [-3.06, 4.86, 33.13], [-3.06, 4.86, 30.92], [-2.54, 6.98, 30.94], [-2.54, 6.98, 28.77], [-3.06, 4.86, 28.78], [-3.05, 4.86, 26.62], [-2.54, 6.98, 26.59], [-2.54, 6.99, 24.45], [-3.06, 4.86, 24.42], [-3.06, 4.87, 22.37], [-2.52, 7.0, 22.24], [0.04, 8.67, 33.02], [-0.48, 6.56, 33.13], [-0.48, 6.56, 30.92], [0.03, 8.67, 30.94], [0.04, 8.67, 28.77], [-0.48, 6.55, 28.78], [-0.48, 6.55, 26.62], [0.04, 8.68, 26.59], [0.04, 8.68, 24.46], [-0.47, 6.55, 24.42], [-0.47, 6.57, 22.38], [0.03, 8.68, 22.18], [-4.09, 9.52, 33.02], [-4.6, 7.4, 33.13], [-4.6, 7.4, 30.92], [-4.09, 9.52, 30.94], [-4.09, 9.52, 28.77], [-4.6, 7.4, 28.78], [-4.6, 7.4, 26.61], [-4.09, 9.52, 26.59], [-4.09, 9.51, 24.45], [-4.59, 7.41, 24.41], [-4.61, 7.42, 22.24], [-4.08, 9.5, 22.22], [-5.12, 5.28, 33.02], [-2.03, 9.1, 33.13], [-2.03, 9.1, 30.92], [-5.12, 5.28, 30.94], [-5.12, 5.28, 28.77], [-2.02, 9.1, 28.78], [-2.03, 9.1, 26.61], [-5.12, 5.29, 26.6], [-5.11, 5.29, 24.47], [-2.03, 9.1, 24.41], [-2.03, 9.07, 22.3], [-5.12, 5.32, 22.28]], "largest_force_eV_per_A": 0.064}, "notes_on_the_results": {"warnings": ["The joined cell has rearranged, moving an atom of Pt in PtSi by 1.6 Å, and another search could end elsewhere."]}, "run_times": ["structure search with the learned potential PET-MAD and D3 (144 atoms): 373 s on 16 vCPUs (AMD EPYC).", "r²SCAN+rVV10 relaxation of a slab in our DFT code, 3 runs (60 to 144 atoms): 68 to 428 s each on 16 vCPUs (AMD EPYC, Intel Xeon).", "r²SCAN+rVV10 single point of a slab in our DFT code, 3 runs (60 to 144 atoms): 80 to 277 s each on 16 vCPUs (AMD EPYC, Intel Xeon)."]}